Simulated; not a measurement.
{"material": "amorphous Zr₀.₈La₀.₂O₁.₃₈N₀.₃₅ on GaN", "family": "amorphous insulators on GaN and silicon carbide", "design": {"channel": "GaN", "host": "Zr", "guest": "La", "share": 0.2, "nitrogen": 0.2}, "what": "one periodic stack of amorphous Zr₀.₈La₀.₂O₁.₃₈N₀.₃₅ and GaN(0001), with two interfaces", "formula": "Ga120La8Zr32H18N136O61", "method": "Quenched from the melt with the learned potential PET-MAD, and partly relaxed in r²SCAN with the channel's inner planes held. The barriers use this stack's line-up, HSE06 edges for the channel, and dielectric-dependent PBE0 edges for the vibrating glass. The channel is two mirrored halves, whose backs are capped with hydrogen and face each other across a gap.", "check_against_measurements": {"summary": "Barriers for holes were compared with 18 photoemission values from three groups, mostly of simple oxides on GaN. A change of insulator within one group's values was 0.63 eV off, against 1.03 eV for predicting no change, but among the metal oxides alone it was hardly better than predicting no change. Barriers for electrons failed the same check (1.6 eV off, no better than no change), and oxynitrides, the interface's own dipole and the other properties are unchecked.", "properties": {"barrier for holes": {"bar": "missed, with an error in a change of 0.63 eV, where 0.5 was allowed and predicting no change gives 1.03", "least_change_taken_as_resolved": "0.65 eV"}}, "failed": {"barrier for electrons": "an error in a change of 1.63 eV, against a bar of 0.50 and 1.60 for predicting no change"}}, "known_limit": "Against 12 measured cases on GaN and SiC, ten of this method's conduction edges were within about 0.8 eV, as often high as low. MgO's was about 3 eV too low, and that of an oxide of Al and Ti 1.5 eV too high. So a change in the barrier for electrons between insulators was no better than predicting none.", "caveats": ["By our own rule, a cell is partly crystallised if its cations' strongest Bragg peak is over half a perfect crystal's. Glassy ones have 0.15 to 0.4 of it, and some lie between.", "The hybrid's gaps of these glasses can miss those of real films by about 2 eV either way. Silica's is 9.9 eV against a measured 8.9 (Afanas'ev and Stesmans, 2000), and MgO's barriers on GaN are 2.3 eV for holes and 0.1 for electrons, against a measured 1.2 and 2.8 (Supardan and colleagues, 2019)."], "against_photoemission": "This very pair wasn't compared. In the check's ZrO₂ on GaN, the insulator's conduction edge over the channel's valence edge is 0.32 eV below one group's measured value, and the barrier for holes is 0.75 eV above one group's measured value. Nitrogen moves the valence edge, and this design may miss by another amount.", "quench_ps": 13.8, "partly_crystallised": false, "strongest_bragg_peak_of_the_cations": 0.311, "barriers_ev": {"electrons": 0.675, "holes": 0.3}, "r2scan_gap_at_one_k_point_ev": 2.14, "largest_force_left_ev_angstrom": 0.135, "structure_from_learned_potential": {"lattice_angstrom": [[9.567, 5.524, 0.0], [-9.567, 5.524, 0.0], [0.0, 0.0, 45.894]], "sites_fractional": [["Ga", 0.997, 0.4957, 0.6079], ["Ga", 0.1693, 0.8383, 0.6082], ["Ga", 0.9974, 0.9969, 0.6101], ["Ga", 0.1691, 0.3339, 0.6109], ["Ga", 0.3261, 0.6659, 0.6104], ["Ga", 0.3282, 0.1668, 0.6115], ["Ga", 0.5015, 0.4987, 0.612], ["Ga", 0.6602, 0.8281, 0.6158], ["Ga", 0.5022, 0.0051, 0.6133], ["Ga", 0.6701, 0.3363, 0.6118], ["Ga", 0.8478, 0.6688, 0.6104], ["Ga", 0.8339, 0.1649, 0.6101], ["N", 0.1624, 0.6669, 0.5958], ["N", 0.3388, 0.005, 0.5972], ["N", 0.1624, 0.1657, 0.5967], ["N", 0.3364, 0.5023, 0.5978], ["N", 0.4982, 0.8352, 0.5992], ["N", 0.5002, 0.3319, 0.5981], ["N", 0.672, 0.667, 0.6001], ["N", 0.8258, 0.9938, 0.5979], ["N", 0.6675, 0.1677, 0.5983], ["N", 0.8318, 0.497, 0.5956], ["N", 0.0036, 0.8365, 0.5954], ["N", 0.0012, 0.3297, 0.5964], ["Ga", 0.1664, 0.6668, 0.5538], ["Ga", 0.3351, 0.0014, 0.5547], ["Ga", 0.166, 0.1663, 0.5545], ["Ga", 0.3339, 0.5002, 0.5549], ["Ga", 0.5009, 0.8345, 0.5558], ["Ga", 0.5003, 0.3332, 0.5552], ["Ga", 0.6675, 0.6675, 0.556], ["Ga", 0.8316, 0.9984, 0.5553], ["Ga", 0.6664, 0.1667, 0.5551], ["Ga", 0.8325, 0.4994, 0.5539], ["Ga", 0.0002, 0.8337, 0.5537], ["Ga", 0.0003, 0.3322, 0.5542], ["N", 0.0, 0.5, 0.5408], ["N", 0.1667, 0.8333, 0.5408], ["N", 0.0, 0.0, 0.5408], ["N", 0.1667, 0.3333, 0.5408], ["N", 0.3333, 0.6667, 0.5408], ["N", 0.3333, 0.1667, 0.5408], ["N", 0.5, 0.5, 0.5408], ["N", 0.6667, 0.8333, 0.5408], ["N", 0.5, 0.0, 0.5408], ["N", 0.6667, 0.3333, 0.5408], ["N", 0.8333, 0.6667, 0.5408], ["N", 0.8333, 0.1667, 0.5408], ["Ga", 0.0, 0.5, 0.4982], ["Ga", 0.1667, 0.8333, 0.4982], ["Ga", 0.0, 0.0, 0.4982], ["Ga", 0.1667, 0.3333, 0.4982], ["Ga", 0.3333, 0.6667, 0.4982], ["Ga", 0.3333, 0.1667, 0.4982], ["Ga", 0.5, 0.5, 0.4982], ["Ga", 0.6667, 0.8333, 0.4982], ["Ga", 0.5, 0.0, 0.4982], ["Ga", 0.6667, 0.3333, 0.4982], ["Ga", 0.8333, 0.6667, 0.4982], ["Ga", 0.8333, 0.1667, 0.4982], ["N", 0.1667, 0.6667, 0.4842], ["N", 0.3333, 1.0, 0.4842], ["N", 0.1667, 0.1667, 0.4842], ["N", 0.3333, 0.5, 0.4842], ["N", 0.5, 0.8333, 0.4842], ["N", 0.5, 0.3333, 0.4842], ["N", 0.6667, 0.6667, 0.4842], ["N", 0.8333, 1.0, 0.4842], ["N", 0.6667, 0.1667, 0.4842], ["N", 0.8333, 0.5, 0.4842], ["N", 0.0, 0.8333, 0.4842], ["N", 1.0, 0.3333, 0.4842], ["Ga", 0.1667, 0.6667, 0.4416], ["Ga", 0.3333, 1.0, 0.4416], ["Ga", 0.1667, 0.1667, 0.4416], ["Ga", 0.3333, 0.5, 0.4416], ["Ga", 0.5, 0.8333, 0.4416], ["Ga", 0.5, 0.3333, 0.4416], ["Ga", 0.6667, 0.6667, 0.4416], ["Ga", 0.8333, 1.0, 0.4416], ["Ga", 0.6667, 0.1667, 0.4416], ["Ga", 0.8333, 0.5, 0.4416], ["Ga", 0.0, 0.8333, 0.4416], ["Ga", 1.0, 0.3333, 0.4416], ["N", 0.0, 0.5, 0.4276], ["N", 0.1667, 0.8333, 0.4276], ["N", 0.0, 0.0, 0.4276], ["N", 0.1667, 0.3333, 0.4276], ["N", 0.3333, 0.6667, 0.4276], ["N", 0.3333, 0.1667, 0.4276], ["N", 0.5, 0.5, 0.4276], ["N", 0.6667, 0.8333, 0.4276], ["N", 0.5, 0.0, 0.4276], ["N", 0.6667, 0.3333, 0.4276], ["N", 0.8333, 0.6667, 0.4276], ["N", 0.8333, 0.1667, 0.4276], ["Ga", 0.0, 0.5, 0.385], ["Ga", 0.1667, 0.8333, 0.385], ["Ga", 0.0, 0.0, 0.385], ["Ga", 0.1667, 0.3333, 0.385], ["Ga", 0.3333, 0.6667, 0.385], ["Ga", 0.3333, 0.1667, 0.385], ["Ga", 0.5, 0.5, 0.385], ["Ga", 0.6667, 0.8333, 0.385], ["Ga", 0.5, 0.0, 0.385], ["Ga", 0.6667, 0.3333, 0.385], ["Ga", 0.8333, 0.6667, 0.385], ["Ga", 0.8333, 0.1667, 0.385], ["N", 0.1667, 0.6667, 0.371], ["N", 0.3333, 1.0, 0.371], ["N", 0.1667, 0.1667, 0.371], ["N", 0.3333, 0.5, 0.371], ["N", 0.5, 0.8333, 0.371], ["N", 0.5, 0.3333, 0.371], ["N", 0.6667, 0.6667, 0.371], ["N", 0.8333, 1.0, 0.371], ["N", 0.6667, 0.1667, 0.371], ["N", 0.8333, 0.5, 0.371], ["N", 0.0, 0.8333, 0.371], ["N", 1.0, 0.3333, 0.371], ["H", 0.3333, 1.0, 0.3488], ["H", 0.1667, 0.1667, 0.3488], ["H", 0.3333, 0.5, 0.3488], ["H", 0.5, 0.8333, 0.3488], ["H", 0.6667, 0.6667, 0.3488], ["H", 0.6667, 0.1667, 0.3488], ["H", 0.8333, 0.5, 0.3488], ["H", 0.0, 0.8333, 0.3488], ["H", 1.0, 0.3333, 0.3488], ["Ga", 0.002, 0.5037, 0.0028], ["Ga", 0.1671, 0.8374, 0.9968], ["Ga", 0.9979, 0.0008, 0.001], ["Ga", 0.1703, 0.3394, 0.9955], ["Ga", 0.3322, 0.6726, 0.0016], ["Ga", 0.3342, 0.1672, 0.9986], ["Ga", 0.4989, 0.5016, 0.0119], ["Ga", 0.6574, 0.8307, 0.9999], ["Ga", 0.5021, 0.0031, 0.0007], ["Ga", 0.6673, 0.332, 0.9977], ["Ga", 0.8311, 0.6657, 0.9999], ["Ga", 0.8322, 0.1662, 0.9986], ["N", 0.1669, 0.6733, 0.0147], ["N", 0.3321, 0.0011, 0.0137], ["N", 0.1672, 0.1717, 0.0126], ["N", 0.3309, 0.5031, 0.0145], ["N", 0.4981, 0.8348, 0.0154], ["N", 0.5021, 0.3344, 0.0147], ["N", 0.6681, 0.67, 0.0151], ["N", 0.8276, 0.9971, 0.0135], ["N", 0.6697, 0.1708, 0.0142], ["N", 0.8308, 0.4997, 0.0139], ["N", 0.9981, 0.8322, 0.0131], ["N", 0.0024, 0.3335, 0.0128], ["Ga", 0.1667, 0.6689, 0.0568], ["Ga", 0.3326, 0.9992, 0.056], ["Ga", 0.1673, 0.1681, 0.0556], ["Ga", 0.329, 0.4997, 0.0578], ["Ga", 0.5001, 0.834, 0.0571], ["Ga", 0.5005, 0.3296, 0.0576], ["Ga", 0.6705, 0.6706, 0.0581], ["Ga", 0.8326, 0.0002, 0.0561], ["Ga", 0.6677, 0.1673, 0.0563], ["Ga", 0.8322, 0.4994, 0.0564], ["Ga", 0.001, 0.8333, 0.056], ["Ga", 0.0002, 0.3323, 0.0558], ["N", 0.0, 0.5, 0.0705], ["N", 0.1667, 0.8333, 0.0705], ["N", 0.0, 0.0, 0.0705], ["N", 0.1667, 0.3333, 0.0705], ["N", 0.3333, 0.6667, 0.0705], ["N", 0.3333, 0.1667, 0.0705], ["N", 0.5, 0.5, 0.0705], ["N", 0.6667, 0.8333, 0.0705], ["N", 0.5, 0.0, 0.0705], ["N", 0.6667, 0.3333, 0.0705], ["N", 0.8333, 0.6667, 0.0705], ["N", 0.8333, 0.1667, 0.0705], ["Ga", 0.0, 0.5, 0.1132], ["Ga", 0.1667, 0.8333, 0.1132], ["Ga", 0.0, 0.0, 0.1132], ["Ga", 0.1667, 0.3333, 0.1132], ["Ga", 0.3333, 0.6667, 0.1132], ["Ga", 0.3333, 0.1667, 0.1132], ["Ga", 0.5, 0.5, 0.1132], ["Ga", 0.6667, 0.8333, 0.1132], ["Ga", 0.5, 0.0, 0.1132], ["Ga", 0.6667, 0.3333, 0.1132], ["Ga", 0.8333, 0.6667, 0.1132], ["Ga", 0.8333, 0.1667, 0.1132], ["N", 0.1667, 0.6667, 0.1271], ["N", 0.3333, 1.0, 0.1271], ["N", 0.1667, 0.1667, 0.1271], ["N", 0.3333, 0.5, 0.1271], ["N", 0.5, 0.8333, 0.1271], ["N", 0.5, 0.3333, 0.1271], ["N", 0.6667, 0.6667, 0.1271], ["N", 0.8333, 1.0, 0.1271], ["N", 0.6667, 0.1667, 0.1271], ["N", 0.8333, 0.5, 0.1271], ["N", 0.0, 0.8333, 0.1271], ["N", 1.0, 0.3333, 0.1271], ["Ga", 0.1667, 0.6667, 0.1698], ["Ga", 0.3333, 1.0, 0.1698], ["Ga", 0.1667, 0.1667, 0.1698], ["Ga", 0.3333, 0.5, 0.1698], ["Ga", 0.5, 0.8333, 0.1698], ["Ga", 0.5, 0.3333, 0.1698], ["Ga", 0.6667, 0.6667, 0.1698], ["Ga", 0.8333, 1.0, 0.1698], ["Ga", 0.6667, 0.1667, 0.1698], ["Ga", 0.8333, 0.5, 0.1698], ["Ga", 0.0, 0.8333, 0.1698], ["Ga", 1.0, 0.3333, 0.1698], ["N", 0.0, 0.5, 0.1837], ["N", 0.1667, 0.8333, 0.1837], ["N", 0.0, 0.0, 0.1837], ["N", 0.1667, 0.3333, 0.1837], ["N", 0.3333, 0.6667, 0.1837], ["N", 0.3333, 0.1667, 0.1837], ["N", 0.5, 0.5, 0.1837], ["N", 0.6667, 0.8333, 0.1837], ["N", 0.5, 0.0, 0.1837], ["N", 0.6667, 0.3333, 0.1837], ["N", 0.8333, 0.6667, 0.1837], ["N", 0.8333, 0.1667, 0.1837], ["Ga", 0.0, 0.5, 0.2264], ["Ga", 0.1667, 0.8333, 0.2264], ["Ga", 0.0, 0.0, 0.2264], ["Ga", 0.1667, 0.3333, 0.2264], ["Ga", 0.3333, 0.6667, 0.2264], ["Ga", 0.3333, 0.1667, 0.2264], ["Ga", 0.5, 0.5, 0.2264], ["Ga", 0.6667, 0.8333, 0.2264], ["Ga", 0.5, 0.0, 0.2264], ["Ga", 0.6667, 0.3333, 0.2264], ["Ga", 0.8333, 0.6667, 0.2264], ["Ga", 0.8333, 0.1667, 0.2264], ["N", 0.1667, 0.6667, 0.2403], ["N", 0.3333, 1.0, 0.2403], ["N", 0.1667, 0.1667, 0.2403], ["N", 0.3333, 0.5, 0.2403], ["N", 0.5, 0.8333, 0.2403], ["N", 0.5, 0.3333, 0.2403], ["N", 0.6667, 0.6667, 0.2403], ["N", 0.8333, 1.0, 0.2403], ["N", 0.6667, 0.1667, 0.2403], ["N", 0.8333, 0.5, 0.2403], ["N", 0.0, 0.8333, 0.2403], ["N", 1.0, 0.3333, 0.2403], ["H", 0.3333, 1.0, 0.2625], ["H", 0.1667, 0.1667, 0.2625], ["H", 0.3333, 0.5, 0.2625], ["H", 0.5, 0.8333, 0.2625], ["H", 0.6667, 0.6667, 0.2625], ["H", 0.6667, 0.1667, 0.2625], ["H", 0.8333, 0.5, 0.2625], ["H", 0.0, 0.8333, 0.2625], ["H", 1.0, 0.3333, 0.2625], ["O", 0.4414, 0.1055, 0.8387], ["O", 0.6467, 0.1736, 0.9016], ["O", 0.0588, 0.5052, 0.7007], ["Zr", 0.0145, 0.8746, 0.73], ["La", 0.886, 0.5756, 0.8658], ["Zr", 0.5458, 0.2728, 0.8073], ["N", 0.8476, 0.9054, 0.7156], ["N", 0.4881, 0.252, 0.6942], ["Zr", 0.3217, 0.02, 0.6743], ["O", 0.987, 0.728, 0.7021], ["N", 0.6733, 0.3481, 0.8487], ["N", 0.4581, 0.9341, 0.7776], ["Zr", 0.7255, 0.5126, 0.7538], ["La", 0.5558, 0.7441, 0.8682], ["N", 0.3461, 0.587, 0.8334], ["O", 0.1418, 0.0037, 0.8216], ["O", 0.2924, 0.7983, 0.6954], ["Zr", 0.4031, 0.7542, 0.7993], ["O", 0.0593, 0.2065, 0.819], ["N", 0.2886, 0.6532, 0.9017], ["O", 0.4093, 0.3257, 0.8336], ["O", 0.6214, 0.4824, 0.7931], ["O", 0.9442, 0.1025, 0.9048], ["N", 0.8102, 0.2138, 0.7097], ["Zr", 0.6309, 0.1499, 0.8581], ["O", 0.0081, 0.4795, 0.6477], ["O", 0.6279, 0.5902, 0.7276], ["La", 0.168, 0.163, 0.9319], ["La", 0.7223, 0.5706, 0.6789], ["Zr", 0.922, 0.4025, 0.734], ["O", 0.7403, 0.9858, 0.7587], ["O", 0.956, 0.9527, 0.6488], ["O", 0.5112, 0.7953, 0.7226], ["Zr", 0.8436, 0.5006, 0.9382], ["N", 0.363, 0.196, 0.9586], ["O", 0.8367, 0.1562, 0.9586], ["Zr", 0.5362, 0.4037, 0.8727], ["Zr", 0.4385, 0.7254, 0.68], ["Zr", 0.0115, 0.3267, 0.6744], ["N", 0.8585, 0.7424, 0.7663], ["O", 0.6189, 0.5927, 0.8428], ["O", 0.5117, 0.5513, 0.8977], ["Zr", 0.4695, 0.839, 0.9347], ["Zr", 0.3388, 0.8417, 0.7391], ["La", 0.8181, 0.8526, 0.9325], ["N", 0.906, 0.5069, 0.7712], ["O", 0.9489, 0.3916, 0.9153], ["O", 0.2919, 0.6677, 0.6497], ["O", 0.1631, 0.8521, 0.9568], ["O", 0.844, 0.1653, 0.6515], ["N", 0.2929, 0.1577, 0.6518], ["O", 0.0823, 0.9599, 0.8999], ["O", 0.2296, 0.0159, 0.7148], ["Zr", 0.3442, 0.3297, 0.6772], ["Zr", 0.8355, 0.9819, 0.6731], ["O", 0.6442, 0.8983, 0.9074], ["O", 0.7116, 0.491, 0.9033], ["Zr", 0.9279, 0.1245, 0.7361], ["O", 0.3513, 0.5295, 0.6979], ["O", 0.3809, 0.9509, 0.9111], ["O", 0.1518, 0.8233, 0.7549], ["O", 0.187, 0.8538, 0.6487], ["Zr", 0.0855, 0.6659, 0.6709], ["Zr", 0.2872, 0.4708, 0.7401], ["O", 0.4254, 0.2692, 0.9037], ["Zr", 0.2696, 0.9253, 0.8328], ["Zr", 0.1799, 0.1631, 0.7929], ["Zr", 0.8279, 0.1843, 0.9175], ["Zr", 0.6486, 0.2147, 0.6834], ["O", 0.8688, 0.2411, 0.7659], ["O", 0.6189, 0.7854, 0.9604], ["O", 0.3216, 0.3103, 0.7246], ["O", 0.4996, 0.4812, 0.6531], ["Zr", 0.4388, 0.4992, 0.8114], ["Zr", 0.4044, 0.1859, 0.7346], ["O", 0.2924, 0.6494, 0.7596], ["O", 0.2957, 0.3823, 0.7802], ["O", 0.509, 0.0441, 0.6559], ["O", 0.4264, 0.8525, 0.8424], ["Zr", 0.2275, 0.6458, 0.8595], ["O", 0.0167, 0.1618, 0.6947], ["N", 0.5199, 0.0031, 0.9603], ["O", 0.9888, 0.9957, 0.961], ["O", 0.1675, 0.8015, 0.8658], ["O", 0.0322, 0.4977, 0.8494], ["O", 0.8166, 0.1594, 0.8557], ["O", 0.0623, 0.0691, 0.7581], ["O", 0.9152, 0.7013, 0.8235], ["Zr", 0.0168, 0.6988, 0.7865], ["O", 0.1783, 0.3426, 0.652], ["O", 0.089, 0.3481, 0.738], ["N", 0.2067, 0.38, 0.9541], ["O", 0.6677, 0.1778, 0.8059], ["O", 0.9057, 0.6557, 0.6481], ["La", 0.9221, 0.3147, 0.8147], ["O", 0.7955, 0.6427, 0.9591], ["Zr", 0.4935, 0.1442, 0.9361], ["Zr", 0.7504, 0.7237, 0.8093], ["La", 0.5149, 0.4574, 0.9421], ["O", 0.015, 0.5328, 0.963], ["O", 0.7035, 0.3552, 0.6521], ["Zr", 0.6395, 0.1003, 0.762], ["O", 0.3597, 0.166, 0.7817], ["O", 0.7737, 0.4454, 0.715], ["O", 0.3214, 0.6801, 0.9613], ["O", 0.6038, 0.2818, 0.7593], ["O", 0.9908, 0.6594, 0.9106], ["O", 0.1997, 0.7413, 0.8099], ["O", 0.7807, 0.8725, 0.8377], ["La", 0.9776, 0.0477, 0.8573], ["Zr", 0.1663, 0.8461, 0.9138], ["N", 0.6346, 0.8178, 0.6583], ["Zr", 0.6688, 0.7854, 0.7433], ["Zr", 0.1615, 0.5199, 0.9358], ["N", 0.6642, 0.3371, 0.956], ["O", 0.495, 0.0496, 0.7251], ["N", 0.5642, 0.7025, 0.7877]]}, "structure_after_r2scan": {"lattice_angstrom": [[9.567, 5.524, 0.0], [-9.567, 5.524, 0.0], [0.0, 0.0, 45.894]], "sites_fractional": [["Ga", 0.9974, 0.495, 0.6083], ["Ga", 0.1696, 0.8368, 0.6083], ["Ga", 0.998, 0.9961, 0.6101], ["Ga", 0.1696, 0.3332, 0.611], ["Ga", 0.3272, 0.6651, 0.6104], ["Ga", 0.3281, 0.1659, 0.6118], ["Ga", 0.5022, 0.4977, 0.612], ["Ga", 0.6606, 0.8275, 0.6158], ["Ga", 0.5028, 0.0047, 0.6135], ["Ga", 0.6705, 0.3347, 0.612], ["Ga", 0.8482, 0.668, 0.6108], ["Ga", 0.8344, 0.1639, 0.6103], ["N", 0.163, 0.6657, 0.5958], ["N", 0.3389, 0.004, 0.5973], ["N", 0.1626, 0.1652, 0.5966], ["N", 0.337, 0.5013, 0.5977], ["N", 0.4986, 0.8348, 0.5991], ["N", 0.5007, 0.331, 0.5981], ["N", 0.6726, 0.6661, 0.6], ["N", 0.8268, 0.9934, 0.5978], ["N", 0.6683, 0.1669, 0.5982], ["N", 0.8323, 0.4962, 0.5957], ["N", 0.0042, 0.8354, 0.5955], ["N", 0.0017, 0.3292, 0.5965], ["Ga", 0.1664, 0.6667, 0.5539], ["Ga", 0.3352, 0.0014, 0.5548], ["Ga", 0.166, 0.1664, 0.5546], ["Ga", 0.334, 0.5001, 0.555], ["Ga", 0.5008, 0.8346, 0.5559], ["Ga", 0.5003, 0.333, 0.5554], ["Ga", 0.6677, 0.6674, 0.5561], ["Ga", 0.8317, 0.9984, 0.5553], ["Ga", 0.6664, 0.1667, 0.5553], ["Ga", 0.8326, 0.4993, 0.5541], ["Ga", 0.0002, 0.8336, 0.5538], ["Ga", 0.0004, 0.3322, 0.5543], ["N", 0.0, 0.5, 0.5408], ["N", 0.1667, 0.8333, 0.5408], ["N", 0.0, 0.0, 0.5408], ["N", 0.1667, 0.3333, 0.5408], ["N", 0.3333, 0.6667, 0.5408], ["N", 0.3333, 0.1667, 0.5408], ["N", 0.5, 0.5, 0.5408], ["N", 0.6667, 0.8333, 0.5408], ["N", 0.5, 0.0, 0.5408], ["N", 0.6667, 0.3333, 0.5408], ["N", 0.8333, 0.6667, 0.5408], ["N", 0.8333, 0.1667, 0.5408], ["Ga", 0.0, 0.5, 0.4982], ["Ga", 0.1667, 0.8333, 0.4982], ["Ga", 0.0, 0.0, 0.4982], ["Ga", 0.1667, 0.3333, 0.4982], ["Ga", 0.3333, 0.6667, 0.4982], ["Ga", 0.3333, 0.1667, 0.4982], ["Ga", 0.5, 0.5, 0.4982], ["Ga", 0.6667, 0.8333, 0.4982], ["Ga", 0.5, 0.0, 0.4982], ["Ga", 0.6667, 0.3333, 0.4982], ["Ga", 0.8333, 0.6667, 0.4982], ["Ga", 0.8333, 0.1667, 0.4982], ["N", 0.1667, 0.6667, 0.4842], ["N", 0.3333, 1.0, 0.4842], ["N", 0.1667, 0.1667, 0.4842], ["N", 0.3333, 0.5, 0.4842], ["N", 0.5, 0.8333, 0.4842], ["N", 0.5, 0.3333, 0.4842], ["N", 0.6667, 0.6667, 0.4842], ["N", 0.8333, 1.0, 0.4842], ["N", 0.6667, 0.1667, 0.4842], ["N", 0.8333, 0.5, 0.4842], ["N", 0.0, 0.8333, 0.4842], ["N", 1.0, 0.3333, 0.4842], ["Ga", 0.1667, 0.6667, 0.4416], ["Ga", 0.3333, 1.0, 0.4416], ["Ga", 0.1667, 0.1667, 0.4416], ["Ga", 0.3333, 0.5, 0.4416], ["Ga", 0.5, 0.8333, 0.4416], ["Ga", 0.5, 0.3333, 0.4416], ["Ga", 0.6667, 0.6667, 0.4416], ["Ga", 0.8333, 1.0, 0.4416], ["Ga", 0.6667, 0.1667, 0.4416], ["Ga", 0.8333, 0.5, 0.4416], ["Ga", 0.0, 0.8333, 0.4416], ["Ga", 1.0, 0.3333, 0.4416], ["N", 0.0, 0.5, 0.4276], ["N", 0.1667, 0.8333, 0.4276], ["N", 0.0, 0.0, 0.4276], ["N", 0.1667, 0.3333, 0.4276], ["N", 0.3333, 0.6667, 0.4276], ["N", 0.3333, 0.1667, 0.4276], ["N", 0.5, 0.5, 0.4276], ["N", 0.6667, 0.8333, 0.4276], ["N", 0.5, 0.0, 0.4276], ["N", 0.6667, 0.3333, 0.4276], ["N", 0.8333, 0.6667, 0.4276], ["N", 0.8333, 0.1667, 0.4276], ["Ga", 0.0, 0.5, 0.385], ["Ga", 0.1667, 0.8333, 0.385], ["Ga", 0.0, 0.0, 0.385], ["Ga", 0.1667, 0.3333, 0.385], ["Ga", 0.3333, 0.6667, 0.385], ["Ga", 0.3333, 0.1667, 0.385], ["Ga", 0.5, 0.5, 0.385], ["Ga", 0.6667, 0.8333, 0.385], ["Ga", 0.5, 0.0, 0.385], ["Ga", 0.6667, 0.3333, 0.385], ["Ga", 0.8333, 0.6667, 0.385], ["Ga", 0.8333, 0.1667, 0.385], ["N", 0.1667, 0.6667, 0.371], ["N", 0.3333, 1.0, 0.371], ["N", 0.1667, 0.1667, 0.371], ["N", 0.3333, 0.5, 0.371], ["N", 0.5, 0.8333, 0.371], ["N", 0.5, 0.3333, 0.371], ["N", 0.6667, 0.6667, 0.371], ["N", 0.8333, 1.0, 0.371], ["N", 0.6667, 0.1667, 0.371], ["N", 0.8333, 0.5, 0.371], ["N", 0.0, 0.8333, 0.371], ["N", 1.0, 0.3333, 0.371], ["H", 0.3333, 1.0, 0.3488], ["H", 0.1667, 0.1667, 0.3488], ["H", 0.3333, 0.5, 0.3488], ["H", 0.5, 0.8333, 0.3488], ["H", 0.6667, 0.6667, 0.3488], ["H", 0.6667, 0.1667, 0.3488], ["H", 0.8333, 0.5, 0.3488], ["H", 0.0, 0.8333, 0.3488], ["H", 1.0, 0.3333, 0.3488], ["Ga", 0.0022, 0.5026, 0.0029], ["Ga", 0.1672, 0.8359, 0.9969], ["Ga", 0.9982, 0.0004, 0.0009], ["Ga", 0.1702, 0.3384, 0.9955], ["Ga", 0.3325, 0.6718, 0.0013], ["Ga", 0.3333, 0.1655, 0.9983], ["Ga", 0.4991, 0.5013, 0.012], ["Ga", 0.6581, 0.8294, 0.9994], ["Ga", 0.5021, 0.0021, 0.0004], ["Ga", 0.6669, 0.3311, 0.9976], ["Ga", 0.8322, 0.6651, 0.9996], ["Ga", 0.8317, 0.1649, 0.9984], ["N", 0.1674, 0.6722, 0.0148], ["N", 0.332, 0.9998, 0.0138], ["N", 0.1671, 0.1708, 0.0128], ["N", 0.3312, 0.5027, 0.0145], ["N", 0.4988, 0.8338, 0.0151], ["N", 0.5015, 0.3338, 0.0145], ["N", 0.6688, 0.6691, 0.015], ["N", 0.8276, 0.9962, 0.0134], ["N", 0.6697, 0.17, 0.0141], ["N", 0.8311, 0.4991, 0.014], ["N", 0.9987, 0.8318, 0.0132], ["N", 0.002, 0.3323, 0.0129], ["Ga", 0.1668, 0.6689, 0.0567], ["Ga", 0.3326, 0.9991, 0.0558], ["Ga", 0.1672, 0.168, 0.0554], ["Ga", 0.3286, 0.4998, 0.0575], ["Ga", 0.5002, 0.8341, 0.0568], ["Ga", 0.5004, 0.3292, 0.0573], ["Ga", 0.6709, 0.6709, 0.0578], ["Ga", 0.8326, 0.0001, 0.0559], ["Ga", 0.6676, 0.1672, 0.0561], ["Ga", 0.8322, 0.4994, 0.0563], ["Ga", 0.001, 0.8333, 0.0558], ["Ga", 0.0001, 0.332, 0.0556], ["N", 0.0, 0.5, 0.0705], ["N", 0.1667, 0.8333, 0.0705], ["N", 0.0, 0.0, 0.0705], ["N", 0.1667, 0.3333, 0.0705], ["N", 0.3333, 0.6667, 0.0705], ["N", 0.3333, 0.1667, 0.0705], ["N", 0.5, 0.5, 0.0705], ["N", 0.6667, 0.8333, 0.0705], ["N", 0.5, 0.0, 0.0705], ["N", 0.6667, 0.3333, 0.0705], ["N", 0.8333, 0.6667, 0.0705], ["N", 0.8333, 0.1667, 0.0705], ["Ga", 0.0, 0.5, 0.1132], ["Ga", 0.1667, 0.8333, 0.1132], ["Ga", 0.0, 0.0, 0.1132], ["Ga", 0.1667, 0.3333, 0.1132], ["Ga", 0.3333, 0.6667, 0.1132], ["Ga", 0.3333, 0.1667, 0.1132], ["Ga", 0.5, 0.5, 0.1132], ["Ga", 0.6667, 0.8333, 0.1132], ["Ga", 0.5, 0.0, 0.1132], ["Ga", 0.6667, 0.3333, 0.1132], ["Ga", 0.8333, 0.6667, 0.1132], ["Ga", 0.8333, 0.1667, 0.1132], ["N", 0.1667, 0.6667, 0.1271], ["N", 0.3333, 1.0, 0.1271], ["N", 0.1667, 0.1667, 0.1271], ["N", 0.3333, 0.5, 0.1271], ["N", 0.5, 0.8333, 0.1271], ["N", 0.5, 0.3333, 0.1271], ["N", 0.6667, 0.6667, 0.1271], ["N", 0.8333, 1.0, 0.1271], ["N", 0.6667, 0.1667, 0.1271], ["N", 0.8333, 0.5, 0.1271], ["N", 0.0, 0.8333, 0.1271], ["N", 1.0, 0.3333, 0.1271], ["Ga", 0.1667, 0.6667, 0.1698], ["Ga", 0.3333, 1.0, 0.1698], ["Ga", 0.1667, 0.1667, 0.1698], ["Ga", 0.3333, 0.5, 0.1698], ["Ga", 0.5, 0.8333, 0.1698], ["Ga", 0.5, 0.3333, 0.1698], ["Ga", 0.6667, 0.6667, 0.1698], ["Ga", 0.8333, 1.0, 0.1698], ["Ga", 0.6667, 0.1667, 0.1698], ["Ga", 0.8333, 0.5, 0.1698], ["Ga", 0.0, 0.8333, 0.1698], ["Ga", 1.0, 0.3333, 0.1698], ["N", 0.0, 0.5, 0.1837], ["N", 0.1667, 0.8333, 0.1837], ["N", 0.0, 0.0, 0.1837], ["N", 0.1667, 0.3333, 0.1837], ["N", 0.3333, 0.6667, 0.1837], ["N", 0.3333, 0.1667, 0.1837], ["N", 0.5, 0.5, 0.1837], ["N", 0.6667, 0.8333, 0.1837], ["N", 0.5, 0.0, 0.1837], ["N", 0.6667, 0.3333, 0.1837], ["N", 0.8333, 0.6667, 0.1837], ["N", 0.8333, 0.1667, 0.1837], ["Ga", 0.0, 0.5, 0.2264], ["Ga", 0.1667, 0.8333, 0.2264], ["Ga", 0.0, 0.0, 0.2264], ["Ga", 0.1667, 0.3333, 0.2264], ["Ga", 0.3333, 0.6667, 0.2264], ["Ga", 0.3333, 0.1667, 0.2264], ["Ga", 0.5, 0.5, 0.2264], ["Ga", 0.6667, 0.8333, 0.2264], ["Ga", 0.5, 0.0, 0.2264], ["Ga", 0.6667, 0.3333, 0.2264], ["Ga", 0.8333, 0.6667, 0.2264], ["Ga", 0.8333, 0.1667, 0.2264], ["N", 0.1667, 0.6667, 0.2403], ["N", 0.3333, 1.0, 0.2403], ["N", 0.1667, 0.1667, 0.2403], ["N", 0.3333, 0.5, 0.2403], ["N", 0.5, 0.8333, 0.2403], ["N", 0.5, 0.3333, 0.2403], ["N", 0.6667, 0.6667, 0.2403], ["N", 0.8333, 1.0, 0.2403], ["N", 0.6667, 0.1667, 0.2403], ["N", 0.8333, 0.5, 0.2403], ["N", 0.0, 0.8333, 0.2403], ["N", 1.0, 0.3333, 0.2403], ["H", 0.3333, 1.0, 0.2625], ["H", 0.1667, 0.1667, 0.2625], ["H", 0.3333, 0.5, 0.2625], ["H", 0.5, 0.8333, 0.2625], ["H", 0.6667, 0.6667, 0.2625], ["H", 0.6667, 0.1667, 0.2625], ["H", 0.8333, 0.5, 0.2625], ["H", 0.0, 0.8333, 0.2625], ["H", 1.0, 0.3333, 0.2625], ["O", 0.4406, 0.1053, 0.8385], ["O", 0.6439, 0.1706, 0.9011], ["O", 0.0625, 0.5027, 0.7007], ["Zr", 0.0174, 0.8724, 0.7302], ["La", 0.8881, 0.5701, 0.8654], ["Zr", 0.5466, 0.2714, 0.8069], ["N", 0.8506, 0.9037, 0.7156], ["N", 0.4897, 0.2535, 0.6942], ["Zr", 0.3209, 0.0167, 0.674], ["O", 0.9892, 0.7239, 0.7026], ["N", 0.6758, 0.3467, 0.8485], ["N", 0.4624, 0.9329, 0.7766], ["Zr", 0.7272, 0.5102, 0.754], ["La", 0.5615, 0.7476, 0.8679], ["N", 0.3522, 0.5898, 0.8339], ["O", 0.1431, 0.0091, 0.8228], ["O", 0.2952, 0.7956, 0.6951], ["Zr", 0.41, 0.7581, 0.7996], ["O", 0.0612, 0.2108, 0.8185], ["N", 0.2883, 0.6506, 0.9018], ["O", 0.4118, 0.327, 0.8338], ["O", 0.6252, 0.4823, 0.7933], ["O", 0.9484, 0.1055, 0.9047], ["N", 0.815, 0.2134, 0.7094], ["Zr", 0.6285, 0.1451, 0.8576], ["O", 0.0085, 0.4778, 0.6479], ["O", 0.6295, 0.588, 0.7278], ["La", 0.1696, 0.1641, 0.931], ["La", 0.7199, 0.562, 0.6794], ["Zr", 0.9255, 0.4009, 0.7343], ["O", 0.742, 0.985, 0.7579], ["O", 0.9582, 0.9516, 0.6487], ["O", 0.5125, 0.7901, 0.7223], ["Zr", 0.8436, 0.4956, 0.9379], ["N", 0.359, 0.1884, 0.9583], ["O", 0.834, 0.1532, 0.9586], ["Zr", 0.5402, 0.4061, 0.8725], ["Zr", 0.4404, 0.7224, 0.6798], ["Zr", 0.0123, 0.3242, 0.6745], ["N", 0.8619, 0.7401, 0.7661], ["O", 0.6217, 0.5917, 0.843], ["O", 0.5212, 0.557, 0.8981], ["Zr", 0.47, 0.8377, 0.9347], ["Zr", 0.3426, 0.8392, 0.7389], ["La", 0.8236, 0.8525, 0.9319], ["N", 0.9061, 0.5023, 0.7717], ["O", 0.9445, 0.3838, 0.9157], ["O", 0.2937, 0.6642, 0.6496], ["O", 0.1622, 0.846, 0.957], ["O", 0.8454, 0.1624, 0.6514], ["N", 0.2926, 0.1549, 0.6518], ["O", 0.0702, 0.9483, 0.9015], ["O", 0.2328, 0.0132, 0.7145], ["Zr", 0.3459, 0.3278, 0.6775], ["Zr", 0.8373, 0.9786, 0.6732], ["O", 0.647, 0.9028, 0.9078], ["O", 0.7138, 0.4891, 0.9032], ["Zr", 0.9313, 0.1232, 0.7361], ["O", 0.3524, 0.5259, 0.6976], ["O", 0.3792, 0.9476, 0.9115], ["O", 0.1559, 0.8223, 0.755], ["O", 0.1881, 0.8499, 0.6486], ["Zr", 0.086, 0.6632, 0.6713], ["Zr", 0.2904, 0.4702, 0.7401], ["O", 0.4244, 0.2719, 0.9036], ["Zr", 0.268, 0.9267, 0.8328], ["Zr", 0.1817, 0.1647, 0.7931], ["Zr", 0.8225, 0.1761, 0.9174], ["Zr", 0.6489, 0.2116, 0.6842], ["O", 0.8717, 0.239, 0.7657], ["O", 0.6202, 0.783, 0.9601], ["O", 0.3211, 0.3072, 0.7245], ["O", 0.5, 0.4799, 0.6529], ["Zr", 0.4417, 0.5, 0.8115], ["Zr", 0.4046, 0.1843, 0.7347], ["O", 0.2953, 0.6486, 0.7599], ["O", 0.3006, 0.3832, 0.7801], ["O", 0.5094, 0.0436, 0.6557], ["O", 0.4335, 0.8578, 0.8424], ["Zr", 0.2311, 0.6466, 0.8595], ["O", 0.0183, 0.1596, 0.6945], ["N", 0.5192, 0.0024, 0.9603], ["O", 0.9905, 0.9972, 0.961], ["O", 0.1723, 0.8031, 0.8663], ["O", 0.0375, 0.4978, 0.8488], ["O", 0.8129, 0.1522, 0.8552], ["O", 0.0647, 0.0673, 0.7583], ["O", 0.9204, 0.7003, 0.8234], ["Zr", 0.02, 0.6962, 0.7862], ["O", 0.1788, 0.3403, 0.6519], ["O", 0.0914, 0.3465, 0.738], ["N", 0.208, 0.3794, 0.9544], ["O", 0.6671, 0.1759, 0.8054], ["O", 0.9047, 0.6541, 0.6484], ["La", 0.9199, 0.3142, 0.8146], ["O", 0.7982, 0.6418, 0.959], ["Zr", 0.4921, 0.1418, 0.936], ["Zr", 0.7542, 0.721, 0.8096], ["La", 0.5194, 0.4599, 0.9417], ["O", 0.0138, 0.5288, 0.9632], ["O", 0.7027, 0.3508, 0.6522], ["Zr", 0.643, 0.1008, 0.7615], ["O", 0.3592, 0.1624, 0.7817], ["O", 0.7747, 0.4409, 0.7153], ["O", 0.3215, 0.6787, 0.9612], ["O", 0.6031, 0.2803, 0.7594], ["O", 0.9943, 0.6517, 0.9105], ["O", 0.2045, 0.7441, 0.8101], ["O", 0.7851, 0.8673, 0.8388], ["La", 0.9776, 0.0524, 0.8568], ["Zr", 0.1644, 0.8418, 0.9139], ["N", 0.6362, 0.8186, 0.6579], ["Zr", 0.6717, 0.784, 0.7434], ["Zr", 0.1604, 0.517, 0.9359], ["N", 0.6614, 0.3356, 0.956], ["O", 0.5003, 0.0506, 0.7243], ["N", 0.5697, 0.7036, 0.7879]]}, "definitions": "The barrier for holes is the channel's valence edge less the insulator's, and that for electrons is the insulator's conduction edge less the channel's. By our own rule, the glass's valence edge passes over one filled level for every 20 anions, which in oxides usually puts it 0.2 to 0.7 eV under the highest, and with nitrogen can put it further. Its conduction edge passes over up to as many empty levels that are spread over fewer than ten atoms.", "run_times": ["r²SCAN and HSE06 on the channel's crystal (4 atoms): 11 s on 16 vCPUs (Intel Xeon).", "melt, quench and vibrations of the glass with PET-MAD, 6 runs (98 atoms): 1,584 to 4,867 s each on 4 vCPUs (AMD EPYC).", "r²SCAN relaxation of the glass in the DFT code, 6 runs (98 atoms): 214 to 566 s each on 16 vCPUs (Intel Xeon).", "levels of the glass in the DFT code, once with HSE06 and twice with dielectric-dependent PBE0, 6 runs (98 atoms): 334 to 629 s each on 16 vCPUs (Intel Xeon).", "melt and quench of the insulator on the channel with PET-MAD, 10 runs (285 atoms): 766 to 1,573 s each on 16 vCPUs (AMD EPYC, Intel Xeon).", "r²SCAN relaxation of the stack in the DFT code, 10 runs (375 atoms): 398 to 1,068 s each on 16 vCPUs (Intel Xeon)."]}